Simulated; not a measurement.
{"formula": "TlInCr2O8·2H2O", "space_group": "C2/m", "property": "orbital make-up of the electronic states", "method": {"name": "r²SCAN, with Löwdin's projections of the states", "program": "our DFT code", "known_error": "In our tests on 61 crystals, our DFT code and VASP agreed within 0.05 eV on a centre and 1 point on a share nine times in ten, but another choice of orbitals often changes a share by 10 to 60% of itself, and typically moves a centre by 0.1 eV, or by 0.3 for an early metal's d and 0.7 for a metal's p."}, "notes": ["Our DFT code projects the states on free atoms' orbitals, made orthogonal by Löwdin's method, and our own script averages over energy, so counts and shares are approximate.", "A shell's centre is the mean energy of the middle 80% of its filled states, over all its element's atoms, and its marks are the means around their 10% and 90% points. Its count includes its share of the bonds, so a formally empty shell has one too.", "What a shell has below the lowest energy that is counted, as in the 2s bands of N, O and F, is left out, so its count can be short.", "Energies are from the valence-band top, and states are counted down to −12 eV, or −17 for Tl 6s and In 5s. A shell may have gaps between its marks, so its centre is a mean and needn't be a level. Weight in a distant band can pull a mark far out, and the centre too.", "The shares of the highest filled and the lowest empty state are means over any states that are degenerate with them. Those within 0.3 eV can differ, since a flatter band nearby can outweigh that state.", "The rest of the states lies in shells that aren't named, such as most elements' outer s, or in no orbital, as between the atoms. Most metals' empty p shells aren't projected on, so their neighbours' counts and shares take in part of that weight.", "These states are calculated without spin–orbit coupling, which would split In 5p and Tl 6p.", "The remaining notes are on the crystal's structure and ground state.", "The gap in r²SCAN is typically 20 to 30% too narrow, by our tests."], "values": {"filled_shells": {"Tl 6s": {"electrons_per_atom": 1.9, "centre_eV": -1.93, "lower_mark_eV": -4.9, "upper_mark_eV": -0.1}, "Tl 6p": {"electrons_per_atom": 0.4, "centre_eV": -3.12, "lower_mark_eV": -4.5, "upper_mark_eV": -1.3}, "In 5s": {"electrons_per_atom": 0.5, "centre_eV": -6.37, "lower_mark_eV": -6.5, "upper_mark_eV": -3.9}, "In 5p": {"electrons_per_atom": 0.7, "centre_eV": -4.56, "lower_mark_eV": -5.6, "upper_mark_eV": -2.0}, "Cr 3d": {"electrons_per_atom": 3.9, "centre_eV": -4.03, "lower_mark_eV": -4.8, "upper_mark_eV": -2.9}, "O 2p": {"electrons_per_atom": 4.7, "centre_eV": -2.78, "lower_mark_eV": -6.1, "upper_mark_eV": -1.0}, "H 1s": {"electrons_per_atom": 0.3, "centre_eV": -7.73, "lower_mark_eV": -8.2, "upper_mark_eV": -4.7}}, "shares_within_0.3_eV_of_the_valence_band_top_percent": {"O 2p": 54, "Tl 6s": 36, "Cr 3d": 5, "the rest": 4}, "shares_within_0.3_eV_of_the_conduction_band_bottom_percent": {"Cr 3d": 53, "O 2p": 36, "Tl 6p": 3, "In 5s": 2, "In 5p": 1, "H 1s": 1, "the rest": 4}, "shares_of_the_highest_filled_state_percent": {"O 2p": 48, "Tl 6s": 45, "Cr 3d": 2, "In 5p": 1, "the rest": 5}, "shares_of_the_lowest_empty_state_percent": {"Cr 3d": 55, "O 2p": 32, "Tl 6p": 8, "In 5p": 2, "the rest": 2}}, "structure": {"cell": {"a": 10.972, "b": 5.731, "c": 7.707, "beta": 114.21}, "sites": [["Tl", "2a", 0, 0, 0], ["In", "2c", 0, 0, 0.5], ["Cr", "4i", 0.3933, 0, 0.2094], ["O", "4i", 0.215, 0, 0.5886], ["O", "4i", 0.2699, 0, 0.2704], ["O", "4i", 0.3416, 0, 0.9812], ["O", "8j", 0.0129, 0.2606, 0.7039], ["H", "4i", 0.2582, 0, 0.5001], ["H", "4i", 0.2788, 0, 0.7215]], "relaxed_in": "r²SCAN", "starting_structure": "a calculated one from the Open Quantum Materials Database"}, "ground_state": {"method": "r²SCAN", "program": "our DFT code", "energy_above_hull_meV_per_atom": 0, "magnetic_order": "none"}, "run_times": {"this_property": ["Our DFT code, r²SCAN single point with density of states (18 atoms, 100 k-points, 968-point k-mesh for the density of states): 23 s on 16 vCPUs (AMD EPYC)."]}}